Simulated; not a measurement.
{"formula": "Zn3InAlO6", "space_group": "R3m", "property": "spin–orbit splittings at the band edges", "method": {"name": "r²SCAN with spin–orbit coupling", "program": "dft", "known_error": "In our tests on 11 semiconductors with no atom heavier than tellurium, r²SCAN's split-off energies were typically 5% under the measured ones (in Carrier and Wei, arXiv:cond-mat/0403409), while its gaps are usually too narrow, and its spin splittings have had only one test against measurement (Sakano et al., arXiv:1205.3005)."}, "notes": ["The bands, and so the gap, were made self-consistent with spin–orbit coupling, with no atom moved.", "Coordinates of k are in the reciprocal axes of the conventional cell.", "The remaining notes are on the crystal's structure and ground state.", "The gap of an oxide of Zn, Cd, In or tetravalent Sn in r²SCAN is often half the real one."], "structure": {"cell": {"a": 3.249, "c": 41.285}, "sites": [["Zn", "3a", 0, 0, 0], ["Zn", "3a", 0, 0, 0.1222], ["Zn", "3a", 0, 0, 0.5184], ["In", "3a", 0, 0, 0.2592], ["Al", "3a", 0, 0, 0.3944], ["O", "3a", 0, 0, 0.0612], ["O", "3a", 0, 0, 0.1698], ["O", "3a", 0, 0, 0.349], ["O", "3a", 0, 0, 0.44], ["O", "3a", 0, 0, 0.5659], ["O", "3a", 0, 0, 0.9527]], "relaxed_in": "r²SCAN", "starting_structure": "a calculated one, made by putting other elements into a structure from the Materials Project or the Crystallography Open Database and relaxing it with the learned potential PET-OMat"}, "values": {"r²SCAN_gap_without_the_coupling_eV": 1.87, "r²SCAN_gap_with_the_coupling_eV": 1.85, "valence_top_at": "zone-boundary point k = (0, 0, 1.5)", "conduction_bottom_at": "Γ", "valence_spin_splitting_meV": 0, "valence_spin_splitting_coefficient_α_eV_Å": "under 0.05", "conduction_spin_splitting_meV": 0, "conduction_spin_splitting_coefficient_α_eV_Å": "under 0.05"}, "ground_state": {"method": "r²SCAN", "program": "dft", "energy_above_hull_meV_per_atom": 33, "magnetic_order": "none"}, "notes_on_the_results": {"notes": ["Without the coupling, neither edge is a threefold level that lies clear of the other bands, so no split-off energy is given.", "Spins at the valence edge: the band's two branches lie within 1 meV of each other. Near the zone-boundary point k = (0, 0, 1.5) they have no splitting that is linear in k, or one with a coefficient under 0.05 eV Å.", "Spins at the conduction edge: the band's two branches lie within 1 meV of each other. Near Γ they have no splitting that is linear in k, or one with a coefficient under 0.05 eV Å."]}, "run_times": {"this_property": ["r²SCAN+SOC single point with band energies (11 atoms, 100 k-points, with a search for the band edges over many further k-points): 43 s on 16 vCPUs (Intel Xeon)."]}}